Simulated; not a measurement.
{"formula": "Tl3VSb3Se8", "space_group": "R-3m", "property": "Mössbauer parameters", "of": {"nucleus": "121Sb"}, "method": {"name": "r²SCAN+rVV10", "program": "dft", "known_error": "In our tests its isomer shifts missed 16 measured ones by 0.5 mm/s on average, and its quadrupole couplings missed 83 measured ones of various elements, three of them Sb's, by 10% in the median."}, "notes": ["The parameters are for atoms at rest. Velocities are for the γ ray of 37.13 keV. The coupling is eQVzz, for the ground level's tabulated quadrupole moment Q of −543 mb (Stone, IAEA, INDC(NDS)-0833, 2021).", "The hyperfine field rests on the calculated magnetic order, leaves out its orbital and dipolar parts, and isn't given as a value. At Sb in Pd₂MnSb it was 15% too large (Phys. Rev. C 13, OSTI 7362589).", "The isomer shift is against InSb, from the density at the nucleus by a straight line that is fitted to the measured shifts of 16 sites. In our tests that line put InSb itself at +0.47 mm/s, and not at zero. How well it ranks similar crystals hasn't been tested.", "Spin–orbit coupling is left out, which can move the gradients at and beside Tl and Sb. In our tests it moved some heavy elements' by next to nothing, and Bi's in Bi₂Se₃ by over half.", "The gradients are those of the magnetic state, whose order, uneven filling of the orbitals or slight distortion can give a site a gradient or an asymmetry that the structure's symmetry forbids.", "The remaining notes are on the crystal's structure and ground state.", "Without a U, r²SCAN+rVV10 can turn an insulating sulfide or selenide with moments into a metal, as r²SCAN did GaV₄S₈ in our tests, though most such metals had no gap in HSE06 either.", "r²SCAN+rVV10 can give a metal moments that are too large, or that the real one lacks, and can choose the wrong order."], "values": {"sites": {"Sb": {"isomer_shift_mm_per_s": -6.6, "quadrupole_coupling_mm_per_s": -1.81, "Vzz_1e21_V_per_m2": 4.12, "asymmetry": 0.53, "Vzz_axis": "at 82° to its shortest bond (to Se)", "contact_hyperfine_field_T": null}}}, "structure": {"cell": {"a": 8.029, "c": 22.662}, "sites": [["Tl", "9d", 0.5, 0, 0.5], ["V", "3a", 0, 0, 0], ["Sb", "9e", 0.5, 0, 0], ["Se", "6c", 0, 0, 0.2611], ["Se", "18h", 0.1543, 0.8457, 0.0655]], "relaxed_in": "r²SCAN+rVV10", "starting_structure": "a calculated one from the Alexandria database"}, "ground_state": {"method": "r²SCAN+rVV10", "program": "dft", "energy_above_hull_meV_per_atom": 28, "magnetic_order": "antiferromagnetic"}, "notes_on_the_results": {"notes": ["At Sb the calculation gives a contact hyperfine field of size 92.5 T.", "By Löwdin's projections, Sb's valence shell holds 1.88 s and 2.45 p electrons, of which the p orbital along the axis of Vzz holds 0.80 electrons, and the two across it 0.83 each on average. These counts move charge from anions to cations, so they compare only between sites with like neighbours, and to about 0.03 electron. In our tests an imbalance of under 0.2 electron followed the gradient poorly. In a few test crystals an s electron was worth about −19 mm/s of shift, and a p electron +1."]}, "run_times": {"this_property": ["r²SCAN+rVV10 single point with electric field gradients, 2 runs (30 atoms, spin-polarised): 89 s (64 k-points) and 3.6 min (196 k-points) on 16 vCPUs (Intel Xeon).", "r²SCAN+rVV10 single point (30 atoms, 108 k-points, spin-polarised): 3.7 min on 16 vCPUs (Intel Xeon).", "Together these used 2.4 vCPU-hours."]}}